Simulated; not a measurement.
{"formula": "VTe", "space_group": "P4/nmm", "property": "Bader charges", "method": {"name": "r²SCAN+rVV10, with Bader's analysis of the density", "program": "our DFT code", "known_error": "In our tests on over 100 crystals, our DFT code's and VASP's mean charges of an element differed by 0.01 e in the median, and by about 0.3 e at most, in perchlorates, where our DFT code's match a calculation with all the electrons."}, "notes": ["A Bader charge is not an oxidation state: in a salt it's usually smaller, and in an alloy it also counts how the atoms share the space.", "Our own script averages the atoms' charges, and gives any maximum of the density on a bond between two like atoms of a non-metal or metalloid to those atoms.", "The values leave out spin–orbit coupling.", "The remaining notes are on the crystal's structure and ground state.", "The ground state's two gaps alone don't show whether spin–orbit coupling has inverted the bands.", "r²SCAN+rVV10 can choose the wrong magnetic order, or give one to a crystal that really has none."], "caution": "The crystal's structure or ground state is in some doubt; see the notes after the results.", "structure": {"origin_choice": 2, "cell": {"a": 3.893, "c": 6.714}, "sites": [["V", "2a", 0.75, 0.25, 0], ["Te", "2c", 0.25, 0.25, 0.2773]], "relaxed_in": "r²SCAN+rVV10", "starting_structure": "a calculated one from the Alexandria database"}, "values": {"mean_charges_e": {"V": 0.81, "Te": -0.81}, "mean_basin_volumes_Å3": {"V": 13.6, "Te": 37.3}}, "ground_state": {"method": "r²SCAN+rVV10", "program": "our DFT code", "energy_above_hull_meV_per_atom": 307, "magnetic_order": "antiferromagnetic"}, "notes_on_the_results": {"notes": ["The remaining notes are on the crystal's structure and ground state.", "The crystal's relaxation began in space group Pmmn with 4 atoms in the primitive cell, and ended within 0.03 Å of the higher symmetry of space group P4/nmm.", "The crystal lies 307 meV per atom above another structure of this formula, in space group P6_3/mmc.", "In its magnetic order, a distortion strains the crystal by up to 0.7%, which is averaged out in the structure that is given.", "Calculated moments can open a gap as narrow as this crystal's in one that is really a metal, as r²SCAN's do in TaSe₂, though a real gap may also be wider."]}, "run_times": {"this_property": ["Our DFT code, r²SCAN+rVV10 single point with Bader charges (8 atoms, 180 k-points, spin-polarised): 27 s on 16 vCPUs (AMD EPYC)."]}}